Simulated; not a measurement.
{"formula": "SrLa2Al2O7", "space_group": "I4/mmm", "property": "point defect", "of": {"defect": "Sr vacancy"}, "method": {"name": "r²SCAN supercell at one k-point, searched from several starting structures in PBEsol, corrected for its size, and set against HSE06's band edges", "program": "VASP 6.6.1, with our DFT code for the band edges and the permittivity, and pydefect 0.10.1 for the correction", "known_error": "This sort of defect wasn't checked systematically, but donors' levels deeper than 0.1 eV were 0.4 eV from measured ones on average, and anion vacancies' 0.6 eV, and localised holes were up to 0.8 eV too deep; formation energies were 0.5 eV off for Schottky and Frenkel pairs, nearly all in halides, and a like calculation of neutral oxygen vacancies was 0.8 eV off."}, "notes": ["Charges from +2 to −2 were calculated, in a supercell of 108 atoms whose images lie 11.3 Å apart. There, at one mean-value k-point, away from Γ, VASP relaxed 24 defect structures with PBEsol, and then, with r²SCAN, the best at each charge that the defect held. A relaxation stops, often at its first step in the second functional, once it is predicted to gain under 4 meV more in the first or 8 meV in the second, and that gain is counted. One that runs out of steps may have up to 50 meV left. The size correction (after Kumagai and Oba) uses a static permittivity of 20 to 26 by axis.", "At a charge of 0 or above, the vacancy's holes can bond the anions around it in many ways. So further starting structures brought those anions together, or moved one towards the empty site. The most promising new structures, if any, were also relaxed in r²SCAN, and count where it finds them clearly lower. A still lower one isn't ruled out. Much of the conduction-band bottom lies on La, whose 4f levels r²SCAN misplaces, so the defect's levels are less sure than usual.", "The remaining notes are on the crystal's structure and ground state.", "The gap in r²SCAN is typically 20 to 30% too narrow, by our tests."], "caution": "Some of these results are doubtful; see the notes after them.", "structure": {"cell": {"a": 3.751, "c": 20.582}, "sites": [["Sr", "2a", 0, 0, 0], ["La", "4e", 0, 0, 0.1801], ["Al", "4e", 0, 0, 0.4107], ["O", "2b", 0, 0, 0.5], ["O", "4e", 0, 0, 0.2992], ["O", "8g", 0, 0.5, 0.099]], "relaxed_in": "r²SCAN", "starting_structure": "a calculated one from the Materials Project"}, "values": {"host_band_gap_eV": 4.38, "stable_charges": null, "transition_levels": [{"charges": "0/-1", "above_valence_band_eV": null, "below_conduction_band_eV": null}, {"charges": "-1/-2", "above_valence_band_eV": 1.08, "below_conduction_band_eV": 3.3, "kind": "hole localised at the defect"}], "formation_energy_with_fermi_level_at_valence_band_top_eV": {"+2": 4.84, "0": null, "-1": 5.19, "-2": 6.27}, "formation_energy_with_fermi_level_in_mid_gap_eV": 1.89, "growth_for_these_energies": {"favours_the_defect": "most", "chemical_potentials_from_elements_at_0_K_eV": {"Sr": -4.96}, "in_equilibrium_with": ["the phases into which the crystal would decompose, in its place", "O₂ gas at 1000 K and 1 bar", "solid LaAlO₃ from the Materials Project", "solid SrLaAlO₄ from our own calculations"]}, "opposite_growth": {"chemical_potentials_from_elements_at_0_K_eV": {"Sr": -0.43}, "in_equilibrium_with": ["the phases into which the crystal would decompose, in its place", "solid LaAlO₃ from the Materials Project", "solid SrLaAlO₄ from our own calculations", "solid La₂O₃ from the Materials Project", "solid LaAl₂ from the Materials Project"], "adds_to_formation_energy_eV": 4.53}, "unpaired_electrons": {"-1": 1, "-2": 0}, "capture_of_a_carrier": {"charge_before": -1, "captures": "electron", "zero_phonon_line_eV": 3.3, "relaxation_energy_eV": 1.33, "mean_phonon_energy_meV": 58, "huang_rhys_factor": 22.8, "classical_barrier_to_nonradiative_capture_eV": 0.73, "emission_peak_if_radiative_eV": 1.97, "emission_width_at_300_K_eV": 0.73}}, "ground_state": {"method": "r²SCAN", "program": "our DFT code", "energy_above_hull_meV_per_atom": 8, "magnetic_order": "none"}, "notes_on_the_results": {"notes": ["Aligned by the mean electrostatic potential, HSE06's valence-band top lies 0.78 eV below r²SCAN's, and its conduction-band bottom 0.28 eV above r²SCAN's, whose gap is 3.31 eV with the supercell's settings. Unless it is said below, a deep level stays put while those edges move, so its depth changes by that edge's shift.", "At the level (−1/−2) the hole is localised on a single O (one with 2 Al and 3 Sr neighbours). Its energy is taken from the orbital that it empties, in the distorted cell with that orbital filled, since r²SCAN would spread it out, and moves with the valence-band top from r²SCAN to HSE06.", "At a charge of −2, its 12 nearest O (at first 2.65 to 2.77 Å away) move about 0.05 Å outwards, and its 8 nearest Al (at first 3.23 Å away) move about 0.05 Å inwards. At a charge of +2, one O atom nearby moves 2.1 Å towards the site, and then has 2 O at 1.48 Å. At a charge of −1 the defect has the localised hole. 79% of its orbital is on one O. The O's 2 bonds to Al, of 1.80 Å, lengthen by 0.17 Å, and its 3 bonds to Sr, of 2.57 to 2.62 Å, lengthen by between 0.04 and 0.21 Å.", "At a charge of 0 it or the atoms near it can rearrange, but the best such structure that was found misses being stable by 0.62 eV where it comes nearest: one O atom nearby moves 1.1 Å, and then has 1 O at 1.53 Å and 1 Al at 1.85 Å.", "These energies put the crystal 8 meV per atom above its competing phases of other formulas, which is within the functional's error, so it is taken as level with them, which narrows the chemical potentials' range or fixes them.", "At a charge of −1 the defect can capture an electron from the conduction-band bottom, which frees 3.30 eV. The atoms then move, by 2.2 amu^½ Å in mass-weighted distance, and give 1.33 eV to phonons, so the emission peaks at 1.97 eV. Of that relaxation, 0.34 eV is the correction for the cell's size, mostly for the ions' polarisation beyond it. The motion and its forces are only those within the cell. By the forces that set off that motion, the phonons' mean energy is 58 meV, and so the Huang–Rhys factor is 23. That makes the band 0.65 eV wide at half its height in the cold, and 0.73 eV at 300 K. The two states' parabolas cross 0.73 eV up, which is the classical barrier to capture without light. Any error in HSE06's gap passes into these energies. Stiff modes rule the phonons' mean energy, so the Huang–Rhys factor is a lower bound. In our tests in GaN, this method's emission peaks were 0.15 to 0.9 eV too low.", "These further numbers aren't settled. A state at a charge of +1 isn't counted, since this method can't put a further, loosely held hole on the same footing as the trapped first one. If it is counted, then by r²SCAN's own states, at +2, +1, 0 and −2, without the trapped one, (+2/−2) lies 0.36 eV above the valence-band top, and the metastable (+2/+1) lies 0.97 eV above the valence-band top. A carrier in a wide orbital is counted from its band edge there, and moves with it from r²SCAN to HSE06. The energy of so spread a hole depends on the cell. At its one k-point, the perfect crystal's highest filled level lies 0.13 eV below the valence-band top.", "By this method a hole also traps itself in the perfect crystal, by 0.51 eV, so no more than the rest of its depth binds it to the defect. Whether a charge more positive than 0 is stable isn't known, since that turns on an energy that this method can't give.", "These numbers aren't settled, and are only for information. The charges that came out stable are +2, −1 and −2. With the Fermi level at the valence-band top, the formation energy came out at 5.14 eV or less at a charge of 0. A bound isn't a run's energy, but that of the next charge with a weakly bound carrier added. Counted from the valence-band top, the runs put the level (+2/−1) at 0.12 eV.", "O₂ is taken as no richer than at 1000 K and 1 bar, and all else is at 0 K. With the Fermi level less than 1.24 eV below the conduction-band bottom its energy is below zero, so it would form until it had pushed the Fermi level back.", "Only the nearest neighbours are listed, so longer bonds may be left out. HSE06 often makes so wide a gap too narrow, by a few tenths of an eV or, in the widest, by over 2 eV, so levels may lie further from one edge or both than is given, and one just inside the true gap may be missed. The edges' error also passes into the formation energies of charged states, and of those with a shallow or localised carrier."]}, "run_times": {"this_property": ["Our DFT code, r²SCAN single point (12 atoms, 72 k-points): 7 s on 4 vCPUs (Intel Xeon Platinum 8488C).", "Our DFT code, HSE06 single point with band energies (12 atoms, 49 k-points, bands at 4 k-points): 49 s on 16 vCPUs (AMD EPYC).", "Our DFT code, r²SCAN single point with band energies (12 atoms, 144 k-points, bands at 4 k-points): 8 s on 4 vCPUs (Intel Xeon).", "Our DFT code, r²SCAN DFPT Γ-point phonons, permittivity and Born charges with their ground state (12 atoms, 72 k-points, further k-points of its own for the field's response): 82 s on 4 vCPUs (Intel Xeon Platinum 8124M).", "pydefect, finite-size charge corrections, 25 runs: 2 to 4 s each on 4 vCPUs, summing to 66 s.", "Its runs, timed or not, include those on the perfect crystal, and any on an element, but not those behind its hull of competing phases."]}}